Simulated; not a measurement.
{"formula": "SrAsO3", "space_group": "P1", "property": "piezoelectric response", "method": {"name": "r²SCAN, from the Berry phases and stresses of strained cells, the Born charges and the vibrations at Γ, at 0 K", "program": "dft", "known_error": "In our tests of r²SCAN on three crystals like wurtzite, d₃₃ was 2 to 20% from the measured one, and a soft crystal's coefficients, or those whose electrons' and atoms' parts largely cancel, can be much further off."}, "notes": ["The coefficients are the independent ones of one domain, in Voigt's notation, with x along a and y in the plane of a and b. e is for a held strain, and d for a free crystal. Both change sign in the inverted crystal.", "The remaining notes are on the crystal's structure and ground state.", "The gap in r²SCAN is typically 20 to 30% too narrow, by our tests."], "caution": "The crystal's structure or ground state is in some doubt; see the notes after the results.", "structure": {"cell": {"a": 4.743, "b": 5.634, "c": 6.887, "alpha": 106.59, "beta": 106.83, "gamma": 90.72}, "sites": [["Sr", "1a", 0, 0, 0], ["Sr", "1a", -0.1664, 0.3217, 0.5429], ["As", "1a", 0.3063, 0.8351, 0.5281], ["As", "1a", 0.469, 0.4865, 0.0975], ["O", "1a", 0.0909, 0.9819, 0.369], ["O", "1a", 0.142, 0.7362, 0.6798], ["O", "1a", 0.107, 0.4039, 0.9397], ["O", "1a", 0.3961, 0.5596, 0.3771], ["O", "1a", 0.6155, 0.0241, 0.6734], ["O", "1a", 0.5835, 0.2078, 0.1355]], "relaxed_in": "r²SCAN", "starting_structure": "a calculated one from the Open Quantum Materials Database"}, "values": {"largest_longitudinal_e_C_per_m2": 0.42, "largest_longitudinal_d_pC_per_N": 15.3, "largest_shear_d_pC_per_N": 25.8, "size_of_hydrostatic_d_pC_per_N": 2.9, "largest_longitudinal_g_mV_m_per_N": 205, "largest_thickness_coupling_k2_percent": 3.7, "largest_shear_thickness_coupling_k2_percent": 9.3, "largest_clamped_film_e31f_C_per_m2": 0.72, "largest_harvesting_figure_GPa": 5.8, "e_C_per_m2": {"e11": -0.17, "e12": -0.03, "e13": -0.08, "e14": 0.22, "e15": -0.21, "e16": 0.01, "e21": -0.05, "e22": 0.41, "e23": -0.23, "e24": -0.06, "e25": 0.05, "e26": 0.03, "e31": 0.06, "e32": 0.18, "e33": -0.22, "e34": -0.25, "e35": -0.05, "e36": 0.2}, "d_pC_per_N": {"d11": -6.0, "d12": 2.9, "d13": 1.4, "d14": 9.3, "d15": -5.5, "d16": 0.0, "d21": -8.0, "d22": 15.3, "d23": -5.0, "d24": 0.7, "d25": 4.8, "d26": -4.5, "d31": 4.4, "d32": 1.1, "d33": -4.6, "d34": -14.7, "d35": -6.6, "d36": 7.1}}, "ground_state": {"method": "r²SCAN", "program": "dft", "energy_above_hull_meV_per_atom": 68, "magnetic_order": "none"}, "notes_on_the_results": {"notes": ["Elastic constants, with the atoms free and no field: C₁₁ = 63.9, C₁₂ = 43.1, C₁₃ = 42.6, C₂₂ = 68.5, C₂₃ = 48.2, C₃₃ = 128, C₄₄ = 23.9, C₅₅ = 26.4 and C₆₆ = 32.0 GPa, among others.", "The longitudinal e is largest in size along (x, y, z) = (0.06, 1.00, 0.04), at +0.42 C/m². Of that, +0.18 comes from the electrons with the atoms held, and +0.24 from the atoms' shifts, to which the vibration at 222 cm⁻¹ (63% O, 19% As and 18% Sr, by kinetic energy) gives +0.19.", "A plate's most nearly longitudinal thickness vibration has a coupling k² of up to 3.7%, with the plate's normal along (x, y, z) = (−0.03, 1.00, 0.05). Along it, the static permittivity with the cell held is 7.7, and the stiffness against stretching is 67 GPa. A shear thickness vibration's k² is up to 9.3%, with the normal along (x, y, z) = (−0.35, 0.83, 0.43). Its motion is along (x, y, z) = (−0.12, −0.68, 0.72), with an e of 0.41 C/m² in size and a stiffness at zero field of 19.6 GPa. The static permittivity along that normal is 9.4.", "In a film that its substrate holds in the plane, the transverse coefficient e₃₁,f, which is the charge on its faces for a stretch in the plane, is up to 0.72 C/m² in size, with the film's normal along (x, y, z) = (−0.41, 0.51, 0.76). With that normal, e₃₁,f is +0.72 C/m² for a stretch along (x, y, z) = (0.25, 0.86, −0.45), against +0.26 for one across that. Of the +0.72, −0.09 comes from the electrons with the atoms held, and +0.81 from the atoms' shifts. The harvesting figure e₃₁,f²/ε is up to 5.8 GPa, with the normal along (x, y, z) = (−0.31, 0.50, 0.81), where e₃₁,f is 0.71 C/m² in size and the film's relative permittivity is 9.9.", "In size, the largest longitudinal d is 15.3 pC/N, along b. The largest voltage coefficient g of a plate with electrodes on its faces, which is d over the free crystal's permittivity, both along its normal, is 205 mV m/N, along (x, y, z) = (0.00, −1.00, 0.03). The largest shear coefficient of any cut is 25.8 pC/N in size, with the field along (x, y, z) = (0.48, 0.84, −0.23), and the shear in a plane that contains the field. The hydrostatic coefficient, which is the polarisation that an equal pressure on all sides gives, is 2.9 pC/N in size.", "The remaining notes are on the crystal's structure and ground state.", "The crystal's relaxation moved far from the starting structure."]}, "run_times": {"this_property": ["r²SCAN DFPT Γ-point phonons, permittivity and Born charges with their ground state (10 atoms, 60 k-points, further k-points of its own for the field's response): 42 s on 16 vCPUs (Intel Xeon).", "r²SCAN single point with Berry-phase polarisation, 13 runs (10 atoms, 120 k-points): 26 to 51 s each on 4 vCPUs (Intel Xeon), summing to 8.2 min.", "Together these used 44 vCPU-minutes."]}}